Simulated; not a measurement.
{"formula": "C10H15N5O2", "space_group": "P-1", "property": "band gap", "method": {"name": "HSE06, without phonons or spin–orbit coupling, but for the values that name the coupling", "program": "dft", "known_error": ""}, "notes": ["Coordinates of k are in the reciprocal axes of the conventional cell."], "values": {"band_gap_eV": 3.95, "gap_type": "indirect", "valence_top_at": "Γ", "conduction_bottom_at": "zone-boundary point k = (0, 0, 0.5)", "least_direct_gap_eV": 3.99, "least_direct_gap_at": "Γ", "band_gap_with_spin_orbit_eV": 3.95}, "structure": {"cell": {"a": 7.683, "b": 8.535, "c": 9.287, "alpha": 69.67, "beta": 72.64, "gamma": 85.24}, "sites": [["C", "2i", -0.0181, 0.221, 0.3182], ["C", "2i", 0.0874, 0.3214, 0.1472], ["C", "2i", 0.1662, 0.3678, 0.6159], ["C", "2i", 0.1674, 0.1889, 0.7234], ["C", "2i", 0.2347, 0.0467, 0.9702], ["C", "2i", 0.2834, 0.0766, 0.0999], ["C", "2i", 0.2804, 0.2586, 0.091], ["C", "2i", 0.3158, 0.7674, 0.2541], ["C", "2i", 0.3237, 0.9504, 0.2232], ["C", "2i", 0.4267, 0.1459, 0.31], ["H", "2i", 0.0469, 0.9063, 0.671], ["H", "2i", 0.0135, 0.3171, 0.0648], ["H", "2i", 0.0561, 0.2135, 0.4042], ["H", "2i", 0.0338, 0.1269, 0.7677], ["H", "2i", 0.0611, 0.4366, 0.6763], ["H", "2i", 0.1485, 0.7213, 0.6467], ["H", "2i", 0.1009, 0.4529, 0.1334], ["H", "2i", 0.1379, 0.3733, 0.5058], ["H", "2i", 0.2067, 0.7092, 0.3642], ["H", "2i", 0.2657, 0.1144, 0.6642], ["H", "2i", 0.2905, 0.7408, 0.1562], ["H", "2i", 0.2978, 0.43, 0.5832], ["H", "2i", 0.3472, 0.3395, 0.9696], ["H", "2i", 0.4116, 0.8957, 0.4318], ["H", "2i", 0.4429, 0.7104, 0.2747], ["O", "2i", 0.2116, 0.9136, 0.956], ["O", "2i", 0.2184, 0.1945, 0.8586], ["N", "2i", 0.381, 0.9868, 0.336], ["N", "2i", 0.3892, 0.272, 0.1912], ["N", "2i", 0.4517, 0.4151, 0.1915], ["N", "2i", 0.4744, 0.6267, 0.6934], ["N", "2i", 0.4874, 0.7945, 0.615]], "relaxed_in": "r²SCAN+rVV10", "starting_structure": "a measured one from the Crystallography Open Database"}, "ground_state": {"method": "r²SCAN+rVV10", "program": "dft", "energy_above_hull_meV_per_atom": 224, "band_gap_eV": 3.11, "magnetic_order": "none"}, "notes_on_the_results": {"notes": ["Spin–orbit coupling doesn't change the gap in r²SCAN on this structure, and so is taken not to change HSE06's.", "The remaining notes are on the crystal's structure and ground state.", "Its volume ends 11% smaller than in the measured structure from which it began. The calculation leaves out thermal and zero-point expansion."]}, "run_times": {"this_property": ["HSE06 single point with band energies (64 atoms, 12 k-points, bands at 6 k-points): 31 s on 16 vCPUs (Intel Xeon).", "r²SCAN single point, 2 runs (64 atoms): 14 s (18 k-points) and 30 s (80 k-points) on 16 vCPUs (Intel Xeon).", "r²SCAN single point with band energies, 2 runs (64 atoms, 18 k-points): 15 s (bands at 14 k-points) and 37 s (bands at 84 k-points) on 16 vCPUs (Intel Xeon).", "r²SCAN+SOC single point with band energies (64 atoms, 18 k-points, with a search for the band edges over many further k-points): 15 s on 16 vCPUs (AMD EPYC).", "Together these used 38 vCPU-minutes.", "Of these, the runs added for a study of the band edges with spin–orbit coupling (methods run: r²SCAN, r²SCAN+SOC) used 30 vCPU-minutes.", "A calculation may also rest on runs that weren't added for it."]}}